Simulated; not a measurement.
{"formula": "Ge(SO3)2", "space_group": "P2_1/c", "property": "point defect", "of": {"defect": "Si on Ge's site"}, "method": {"name": "DD-RSH-CAM supercell at one k-point, with the atoms held where r²SCAN left them after a search in PBEsol, and corrected for its size", "program": "VASP 6.6.1, with our DFT code for the band gap and the permittivities, and pydefect 0.10.1 for the correction"}, "notes": ["Charges from +2 to −2 were calculated, in a supercell of 72 atoms whose images lie 9.8 Å apart. There, at one mean-value k-point, away from Γ, VASP relaxed 18 defect structures with PBEsol, and then, with r²SCAN, the best at each charge that the defect held. A relaxation stops, often at its first step in the second functional, once it is predicted to gain under 4 meV more in the first or 8 meV in the second, and that gain is counted. One that runs out of steps may have up to 50 meV left. The size correction (after Kumagai and Oba) uses a static permittivity of 6.0 to 8.7 by axis.", "An electron that might trap itself beside it wasn't sought. Only the nearest neighbours are listed, so longer bonds may be left out.", "In our tests on nine oxides of Zn, Cd or main-group metals, DD-RSH-CAM's gap was always wider than the measured one, by 0.7 eV on average. So this gap may be too wide, and levels may lie nearer one edge or both than is given.", "The remaining notes are on the crystal's structure and ground state.", "The gap in r²SCAN is typically 20 to 30% too narrow, by our tests."], "caution": "Some of these results are doubtful; see the notes after them.", "structure": {"cell": {"a": 4.907, "b": 6.643, "c": 8.67, "beta": 123.88}, "sites": [["Ge", "2a", 0, 0, 0], ["S", "4e", 0.32, 0.1866, 0.8086], ["O", "4e", 0.206, 0.0934, 0.2457], ["O", "4e", 0.2771, 0.1717, 0.9733], ["O", "4e", 0.3035, 0.7152, 0.5857]], "relaxed_in": "r²SCAN", "starting_structure": "a guess, made by putting other elements into another crystal's structure, and relaxing or resizing it with learned potentials"}, "values": {"host_band_gap_eV": 7.27, "stable_charges": null, "transition_levels": [{"charges": "+1/0", "above_valence_band_eV": null, "below_conduction_band_eV": null}, {"charges": "0/-2", "above_valence_band_eV": null, "below_conduction_band_eV": null}]}, "ground_state": {"method": "r²SCAN", "program": "our DFT code", "energy_above_hull_meV_per_atom": 32, "magnetic_order": "none"}, "notes_on_the_results": {"notes": ["VASP then ran DD-RSH-CAM on five of the defect's structures and on the perfect cell, with the atoms held. Those are the states that were stable in r²SCAN or might become so, and the hybrid hasn't tested any other charge. The valence-band top is the perfect cell's highest level, moved by r²SCAN's step from its k-point to the true top, and the gap of 7.3 eV is DD-RSH-CAM's by our DFT code. DD-RSH-CAM's share of exact exchange falls from 100% at short range to 33% at long range, which is the inverse of the crystal's electronic permittivity, and is half way between at 0.3 Å.", "The study in r²SCAN has these doubts. At a charge of −2, but for the move of the conduction-band bottom to HSE06's, electrons are bound hardly more deeply than in the perfect crystal, if at all, and may lie on the host. So that charge isn't counted. A hole traps itself beside it by 1.40 eV, and in the perfect crystal by 1.32 eV, so the defect hardly binds it, and the energy and levels at a charge of +1 aren't counted. Whether a charge more negative than 0 is stable isn't known, since that turns on an energy that this method can't give. The hybrid ran only on its structures, so a level beside a charge of +1 and −2 isn't settled here either.", "As the Fermi level rises through the gap, the defect's charge seems to go from +1 to 0, then −2. (+1/0) isn't settled, and came out 1.92 eV above the valence-band top and 5.35 eV below the conduction-band bottom. (0/−2) isn't settled, and came out 5.91 eV above the valence-band top and 1.36 eV below the conduction-band bottom. It takes more than one electron at once (negative U), and there the charge −1 lies 0.76 eV higher.", "Counting from the valence-band top, the study from r²SCAN's energies, in HSE06's gap of 5.1 eV, has (+1/0) at 1.40 eV; (0/−2) at 4.31 eV. That puts (+1/0) 3.67 eV and (0/−2) 0.76 eV below HSE06's conduction-band bottom. That study's energy at a charge of +1 isn't plain r²SCAN's, whose self-interaction tends to spread a carrier. The trapped hole's energy is taken from its orbital, as calculated in the same structure without that carrier. Not all of that study's levels are settled.", "At a charge of 0, it has 6 O at 1.79 Å, where Ge had 6 O at 1.89 Å. At a charge of +1, with one unpaired electron and 97% of the atoms' spin on one S and three O, it has 6 O at 1.74 to 1.86 Å, where Ge had 6 O at 1.89 Å. At a charge of −2, it has 6 O at 1.77 to 1.80 Å, where Ge had 6 O at 1.89 Å.", "At a charge of +1, DD-RSH-CAM leaves a force of 0.9 eV/Å, net of any in the perfect cell, on an atom, so that state might gain up to some tenths of an eV by relaxing. With self-interaction taken out, the study in r²SCAN traps a hole 1.40 eV from the valence-band top, at a charge of +1. Methods can differ by half an eV or more on such a carrier, even on one structure."], "on_the_method": {"known_error": "This sort of defect wasn't checked systematically, but donors' levels deeper than 0.1 eV were 0.4 eV from measured ones on average, and anion vacancies' 0.2 eV."}}, "run_times": {"this_property": ["Our DFT code, r²SCAN DFPT permittivity and Born charges with their ground state (18 atoms, 48 k-points, further k-points of its own for the field's response): 20 s on 16 vCPUs (Intel Xeon).", "Our DFT code, RPA@r²SCAN dielectric matrix at one q-point with its ground state (18 atoms, 2 k-points, 979 empty bands, 150 eV screening cutoff): 15 s on 16 vCPUs (AMD EPYC).", "Our DFT code, DD-RSH-CAM single point (18 atoms, 24 k-points): 38 s on 16 vCPUs (AMD EPYC).", "Our DFT code, DD-RSH-CAM's screened stand-in single point with band energies (18 atoms, 24 k-points, bands at 1 k-point): 39 s on 16 vCPUs (AMD EPYC).", "Our DFT code, r²SCAN single point (18 atoms, 48 k-points): 13 s on 4 vCPUs (Intel Xeon).", "Our DFT code, HSE06 single point with band energies (18 atoms, 24 k-points, bands at 1 k-point): 39 s on 16 vCPUs (AMD EPYC).", "Our DFT code, r²SCAN single point with band energies (18 atoms, 72 k-points, bands at 4 k-points): 13 s on 4 vCPUs (AMD EPYC).", "Our DFT code, r²SCAN DFPT Γ-point phonons, permittivity and Born charges with their ground state (18 atoms, 48 k-points, further k-points of its own for the field's response): 35 s on 16 vCPUs (AMD EPYC).", "pydefect, finite-size charge corrections, 27 runs: 2 to 4 s each on 4 vCPUs, summing to 81 s.", "Its runs, timed or not, include those on the perfect crystal, and the semilocal search for the defect's structures."]}}